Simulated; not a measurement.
{"film": "amorphous In₂O₃", "guest": "Be", "method": "Plane-wave PAW DFT in our DFT code, at Γ, in fixed periodic cells with one added atom of the guest. Many starts were proposed by a learned potential, and r²SCAN found every structure here, with a cutoff of 330 eV, coarse grids and a held total spin. Energies are single points at those structures, with a free spin and the program's search for lower electronic states, in r²SCAN, r²SCAN+rVV10 and PBEsol at 570 eV, and in HSE06 and DD-PBE0 at 510 eV. (The cutoffs are smooth, and the program's warnings quote their upper ends, 10% higher.) Another method may prefer another site, spin or path than r²SCAN's. DD-PBE0 is PBE0 with 1/ε∞ of exact exchange, here 0.23. A full shell with a wide gap was tested for a magnetic state only in r²SCAN. There is no spin–orbit coupling, and no thermal or zero-point term. A cell's highest filled and lowest empty Kohn–Sham levels are given where they lie at the guest, shifted for its images, which can put them outside the gap.", "cells": "The film is modelled by 6 periodic cells, with no surface, which were chosen from 8 for a low energy and a wide gap. First the learned potential PET-MAD-S 1.6 quenched them from the melt at a median rate of about 60 K/ps, with springs to keep hot anions from pairing. r²SCAN, in an earlier build of our DFT code, then aged each by keeping whichever of over 100 local disturbances lowered it, and r²SCAN+rVV10 relaxed it to zero stress. This record uses 2 of them.", "check_against_measurements": "We found no measured energy of solution or charge level to check these against. Ten ions' bonds in silica, two silicate glasses and As₂Se₃ were a mean of 3.7% from those in X-ray absorption, and mostly too long, which missed our mark of 3%. The measured ions have compensating charges nearby, which these lack, and six are in a glass of another composition.", "known_errors": "Cells scatter by a median 0.14 eV, and in 10 trials another seed's first search moved the stablest energy by a mean of 0.15 eV (each about 6% of a typical one), and at worst by 0.65 eV. In cells four times as large, 9 energies at charge +1 moved by a mean of 0.02 eV (about 1%), 16 at +2 by 0.10 eV (2%), and 10 at higher charges by 0.25 eV (5%), and at worst by 0.53 eV. About a tenth of charged sites have a potential that is centred away from the guest, and can be further off. VASP's r²SCAN, at the same structures, differed from 21 energies of solution by a mean of 0.04 eV (1.5%). A search twice as hard found a site over 0.1 eV lower for 16 of 81 charges, and ended that much higher for 3. Real films have rarer and deeper sites, and other defects, than a few small cells do, and their density may differ.", "film_alone": {"atoms_in_a_cell": {"In": 42, "O": 63}, "density_g_per_cm3": 7.13, "r²SCAN_permittivity_at_Γ_as_a_median_of_three_cells": {"static": 15.25, "optical": 4.4}, "gap_at_Γ_eV": {"r²SCAN": 1.14, "r²SCAN+rVV10": 1.1, "PBEsol": 0.56, "HSE06": 2.1, "DD-PBE0": 2.64}}, "definitions": "An energy of solution is that of moving one atom from its own crystal (hcp Be, relaxed in each semilocal method on a dense mesh), or from the vacuum, to the lowest site found in a cell. Any electrons go to or from the middle of that method's gap. A real contact sets another Fermi level, and each eV higher adds the charge × 1 eV, so a negative energy needn't mean that the metal dissolves. A charge is the whole cell's, and needn't be the guest's oxidation state. Its images are corrected by Kumagai and Oba's scheme. Charges from 0 to +2 were tried. A learned potential relaxed over 100 starts in a cell, in its voids and its bonds, and at each charge r²SCAN relaxed the lowest few and some others. In cell 1 r²SCAN also started from low sites found there for Zn and Cu. In cell 2 r²SCAN also started from low sites found there for Cu. The guest replaces no atom, so a slow reaction with the film could end lower. A charge has values only if r²SCAN leaves no loose electron, hole or spin in the film in at least half of the cells, though the film's own bonds may take up or give a pair of electrons. A level under 0 or over the gap lies in a band. Two of the film's atoms count as bonded up to 0.33 Å over their covalent radii's sum, unless both are Si, Ge, B or P and they share two or more N, O or C neighbours. A bond is listed as broken or made only if their distance also changes by over 0.5 Å, and a metal's contacts with metals, Si or Ge aren't listed.", "stablest_charge_at_mid-gap": {"r²SCAN": "+2", "r²SCAN+rVV10": "+2", "PBEsol": "+2", "HSE06": "+2", "DD-PBE0": "+2"}, "its_mean_energy_of_solution_eV": {"from_its_crystal": {"r²SCAN": -5.69, "r²SCAN+rVV10": -5.79, "PBEsol": -5.75}, "from_the_free_atom": {"r²SCAN": -9.49, "r²SCAN+rVV10": -9.68, "PBEsol": -9.73, "HSE06": -9.91, "DD-PBE0": -9.91}}, "methods_agree_on": {"the_sign_from_its_crystal": true, "the_sign_from_the_free_atom": true}, "by_charge": {"+2": {"mean_from_its_crystal_eV": {"r²SCAN": -5.69, "r²SCAN+rVV10": -5.79, "PBEsol": -5.75}, "mean_from_the_free_atom_eV": {"r²SCAN": -9.49, "r²SCAN+rVV10": -9.68, "PBEsol": -9.73, "HSE06": -9.91, "DD-PBE0": -9.91}, "r²SCAN_lowest_sites": {"cell 1": {"from_its_crystal_eV": -5.49, "charge_correction_in_that_eV": 0.36, "film's_bonds_changed": {"broken": {"In–O": 2}, "made": {"In–O": 2}}, "neighbours_Å": "O 1.59, O 1.62, O 1.66, O 1.74", "guest's_Bader_charge_e": 1.75, "cell's_moment_μB": 0, "atoms_within_3.6_Å_of_the_guest_xyz": "O 0.10 0.48 -1.51; O -1.21 0.67 0.84; O 1.44 0.31 0.77; O -0.63 -1.62 -0.05; In -1.93 1.40 -1.01; In 0.42 -0.42 2.53; In -0.24 -1.60 -2.17; In 2.56 -1.40 0.31; O -2.32 -0.55 -2.02; O 1.31 -2.23 1.88; O 1.47 -2.75 -1.05; In -1.03 2.64 1.85; In 1.52 1.48 -2.72; In -2.65 -2.20 -0.55; O -1.32 3.31 -0.17; In -2.92 0.00 2.07"}, "cell 2": {"from_its_crystal_eV": -5.89, "charge_correction_in_that_eV": 0.38, "film's_bonds_changed": {"broken": {"In–O": 1}}, "neighbours_Å": "O 1.60, O 1.67, O 1.70, O 1.79", "guest's_Bader_charge_e": 1.76, "cell's_moment_μB": 0, "atoms_within_3.6_Å_of_the_guest_xyz": "O -1.26 0.84 0.52; O 1.39 0.88 0.32; O 0.01 -1.49 0.81; O -0.04 -0.65 -1.66; In -2.11 -0.82 1.49; In 0.95 -2.56 -1.00; In 1.15 2.59 -0.95; In 1.85 -1.40 1.92; O 2.62 -1.80 -0.02; O -2.74 -1.55 -0.47; O -0.56 2.28 -2.15; In -2.28 2.16 -0.78; In 3.14 -0.10 -1.15; In -2.06 -1.11 -2.44; In 0.26 0.74 -3.39; O 2.16 1.38 -2.38; In 2.06 2.00 2.15"}}}}, "charges_with_no_value": {"0": "In r²SCAN an electron lies in the film, away from the guest, in most or all of the cells.", "+1": "In r²SCAN an electron lies in the film, away from the guest, in most or all of the cells."}, "run_times": ["the guest's starting places, by geometry alone, 2 runs: 7 to 12 s each on 4 vCPUs (AMD EPYC 9755).", "relaxations with a learned potential, and not DFT, 12 runs (106 atoms): 4 to 17 s each on one shared H100.", "relaxations at each charge, in r²SCAN at the searches' cutoff, in our DFT code, 2 runs (106 atoms): 29 to 41 s each on one H100.", "relaxations at each charge, in r²SCAN at the searches' cutoff, in our DFT code, 3 runs (106 atoms): 2 to 233 s each on 4 vCPUs (AMD EPYC 9755).", "single points in r²SCAN, then r²SCAN+rVV10, then PBEsol, with the search for lower states, in our DFT code, 4 runs (105 to 106 atoms): 98 to 205 s each on 8 vCPUs (AMD EPYC, AMD EPYC 9755).", "single points in HSE06, then DD-PBE0, with the search for lower states, in our DFT code, 2 runs (105 atoms): 24 to 28 s each on one H200.", "relaxations of the film with the guest taken out, in r²SCAN at the searches' cutoff, in our DFT code, 2 runs (105 atoms): 66 to 93 s each on 4 vCPUs (AMD EPYC 9755).", "single points in r²SCAN, with the search for lower states, in our DFT code (105 atoms): 51 s on 8 vCPUs (AMD EPYC 9755).", "single points in HSE06, then DD-PBE0, with the search for lower states, in our DFT code, 2 runs (106 atoms): 35 to 37 s each on one H100.", "the free atom in r²SCAN, in our DFT code (1 atoms): 161 s on 8 vCPUs (AMD EPYC).", "the free atom in r²SCAN+rVV10, in our DFT code (1 atoms): 165 s on 8 vCPUs (AMD EPYC).", "the free atom in PBEsol, in our DFT code (1 atoms): 28 s on 8 vCPUs (AMD EPYC).", "the free atom in HSE06, in our DFT code (1 atoms): 61 s on 8 vCPUs (AMD EPYC).", "the free atom in DD-PBE0, in our DFT code (1 atoms): 38 s on 8 vCPUs (AMD EPYC 9755).", "the guest's own crystal, relaxed in r²SCAN, in our DFT code (2 atoms): 19 s on 8 vCPUs (AMD EPYC).", "the guest's own crystal, relaxed in r²SCAN+rVV10, in our DFT code (2 atoms): 23 s on 8 vCPUs (AMD EPYC).", "the guest's own crystal, relaxed in PBEsol, in our DFT code (2 atoms): 16 s on 8 vCPUs (AMD EPYC)."]}